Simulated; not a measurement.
{"formula": "Y2Fe3Al9", "space_group": "Cmcm", "property": "orbital make-up of the electronic states", "method": {"name": "r²SCAN, with Löwdin's projections of the states", "program": "our DFT code", "known_error": "In our tests on 61 crystals, our DFT code and VASP agreed within 0.05 eV on a centre and 1 point on a share nine times in ten, but another choice of orbitals often changes a share by 10 to 60% of itself, and typically moves a centre by 0.1 eV, or by 0.3 for an early metal's d and 0.7 for a metal's p."}, "notes": ["Our DFT code projects the states on free atoms' orbitals, made orthogonal by Löwdin's method, and our own script averages over energy, so counts and shares are approximate.", "A shell's centre is the mean energy of the middle 80% of its filled states, over all its element's atoms, and its marks are the means around their 10% and 90% points. Its count includes its share of the bonds, so a formally empty shell has one too.", "Energies are from the Fermi level, and states are counted down to −12 eV, or −17 for Y 4d and Al 3p. A shell may have gaps between its marks, so its centre is a mean and needn't be a level. Weight in a distant band can pull a mark far out, and the centre too.", "Densities of states are of both spins, and are converged to about 5%, except beside narrow peaks and in dips. Those at the Fermi level are averaged over about 0.1 eV, so beside a steep edge they take in its tail.", "The rest of the states lies in shells that aren't named, such as most elements' outer s, or in no orbital, as between the atoms. Most metals' empty p shells aren't projected on, so their neighbours' counts and shares take in part of that weight.", "The d shell of Y is wide enough to take in part of the neighbours' states, so its weight in the filled states and at the Fermi level can be too high.", "The remaining notes are on the crystal's structure and ground state.", "r²SCAN puts the magnetic metals Cr, Fe and Co too low in energy beside many of their compounds, so one that has been made can seem unstable, most of all where that element is among its competing phases.", "r²SCAN can give a metal moments that are too large, or that the real one lacks, and can choose the wrong order."], "values": {"filled_shells": {"Y 4d": {"electrons_per_atom": 2.4, "centre_eV": -2.25, "lower_mark_eV": -5.7, "upper_mark_eV": -0.4}, "Fe 3d": {"electrons_per_atom": 6.9, "centre_eV": -1.98, "lower_mark_eV": -3.6, "upper_mark_eV": -0.5}, "Al 3p": {"electrons_per_atom": 2.2, "centre_eV": -3.35, "lower_mark_eV": -7.4, "upper_mark_eV": -0.8}}, "states_at_the_fermi_level_per_eV_per_atom": 0.48, "mean_states_per_eV_per_atom_in_ranges_from_the_fermi_level": {"−1.5 to 0 eV": 0.72, "−0.3 to 0 eV": 0.52, "0 to 0.3 eV": 0.46, "0 to 1.5 eV": 0.35}, "shares_at_the_fermi_level_percent": {"Fe 3d": 49, "Al 3p": 26, "Y 4d": 16, "the rest": 9}, "states_at_the_fermi_level_per_eV_per_atom_of_its_element": {"Y 4d": 0.54, "Fe 3d": 1.1, "Al 3p": 0.19}}, "structure": {"cell": {"a": 12.612, "b": 7.624, "c": 9.447}, "sites": [["Y", "8g", 0.1566, 0.1593, 0.25], ["Fe", "4a", 0, 0, 0], ["Fe", "8e", 0.3252, 0, 0], ["Al", "4c", 0, 0.8621, 0.25], ["Al", "8f", 0, 0.3363, 0.0425], ["Al", "8g", 0.1091, 0.5494, 0.25], ["Al", "16h", 0.1682, 0.1757, 0.5742]], "relaxed_in": "r²SCAN", "starting_structure": "a guess, made by putting other elements into another crystal's structure, and relaxing or resizing it with learned potentials"}, "ground_state": {"method": "r²SCAN", "program": "our DFT code", "energy_above_hull_meV_per_atom": 59, "magnetic_order": "antiferromagnetic"}, "notes_on_the_results": {"notes": ["Within 1.5 eV of the Fermi level the density of states, per eV and atom and averaged over about 0.1 eV, is highest (0.80) at −1.05 eV. Within 1.5 eV of the Fermi level it is lowest (0.11) at +1.05 eV."]}, "run_times": {"this_property": ["Our DFT code, r²SCAN single point with density of states (56 atoms, 60 k-points, 378-point k-mesh for the density of states, spin-polarised): 5.4 min on 16 vCPUs (AMD EPYC)."]}}